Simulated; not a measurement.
{"formula": "BiFeF6", "space_group": "R-3", "property": "dielectric response", "method": {"name": "r²SCAN+U (U = 2.5 eV on Fe) finite displacements for the vibrations and the Born charges, by forces and Berry phases, and HSE06 perturbation theory for the electronic permittivity, at 0 K, in its magnetic order and averaged over that order's domains", "program": "dft", "known_error": "In our tests of this method on magnetic insulators in which HSE06 gave a value, most of them with a U, the electronic permittivity was typically 5% from the measured one (12 crystals, whose mean errors reached 10%), and the static one typically 7% (15, many measured at room temperature, whose mean errors reached 21%)."}, "notes": ["Perturbation theory here doesn't take r²SCAN with spin, so the electronic permittivity is HSE06's, on the same structure.", "The indices and the reflectance, at normal incidence, hold well below the gap and above the vibrations, and the polarisability is by Clausius and Mossotti's relation. A single permittivity is a mean over directions, and the single index and the reflectance follow from the mean electronic permittivity. The principal indices are listed lowest first, and the birefringence is their spread.", "Tensors have x along a and y in the plane of a and b, and a Born tensor is that of the atom at its site's listed position, with a row for each direction of the field.", "The listed frequencies are harmonic, at Γ and transverse, with each degenerate set given once. Stability away from Γ wasn't calculated.", "The values leave out spin–orbit coupling.", "The remaining notes are on the crystal's structure and ground state.", "In our tests on five chlorides and bromides, the gap in r²SCAN with a U was up to 1.5 eV too narrow. We have tested no fluoride, whose gap may be several eV too narrow.", "r²SCAN+U can choose the wrong magnetic order, or give one to a crystal that really has none."], "structure": {"cell": {"a": 5.344, "c": 14.754}, "sites": [["Bi", "3a", 0, 0, 0], ["Fe", "3b", 0, 0, 0.5], ["F", "18f", 0.0324, 0.3788, 0.2435]], "relaxed_in": "r²SCAN+U (U = 2.5 eV on Fe)", "starting_structure": "a calculated one, made by putting other elements into a structure from the Materials Project or the Crystallography Open Database and relaxing it with the learned potential PET-OMat"}, "values": {"static_permittivity": 11.9, "electronic_permittivity": 2.69, "ionic_permittivity": 9.18, "refractive_index": 1.64, "principal_refractive_indices": [1.626, 1.626, 1.664], "birefringence": 0.038, "reflectance_below_the_gap": 0.059, "electronic_polarisability_Å3_per_formula_unit": 10.5, "static_permittivity_tensor": [[11.1, 0, 0], [0, 11.1, 0], [0, 0, 13.4]], "electronic_permittivity_tensor": [[2.65, 0, 0], [0, 2.65, 0], [0, 0, 2.77]], "born_charges_e": [{"site": "Bi", "mean": 4.41, "tensor": [[4.32, -0.45, 0], [0.45, 4.32, 0], [0, 0, 4.61]]}, {"site": "Fe", "mean": 3.91, "tensor": [[3.75, 0.69, 0], [-0.69, 3.75, 0], [0, 0, 4.23]]}, {"site": "F", "mean": -1.39, "tensor": [[-1.71, -0.56, 0.97], [-0.47, -0.98, 0.54], [0.97, 0.52, -1.47]]}], "infrared_active_frequencies_cm-1": [101, 105, 148, 181, 265, 277, 393, 408], "permittivity_that_each_adds": [0.76, 1.65, 1.65, 1.88, 0.19, 1.03, 1.31, 0.71], "other_optical_frequencies_cm-1": [114, 206, 247, 271, 406, 565], "highest_polar_longitudinal_frequency_cm-1": 588}, "ground_state": {"method": "r²SCAN+U", "program": "dft", "energy_above_hull_meV_per_atom": 54, "magnetic_order": "antiferromagnetic"}, "notes_on_the_results": {"notes": ["Of the 9.18 that the ions add to the mean permittivity, 1.88 comes from the vibration at 181 cm⁻¹ (kinetic energy 86% F), 1.65 from that at 148 cm⁻¹ (67% F, 17% Fe and 16% Bi) and 1.65 from that at 105 cm⁻¹ (75% F and 21% Bi). The lowest vibration that adds 0.1 or more is at 101 cm⁻¹ (70% F and 26% Bi), and adds 0.76. The polar vibrations' mean frequency, weighted by what each adds and taken over inverse squares, is 154 cm⁻¹.", "The lowest optical vibration's kinetic energy is 70% F and 26% Bi, and the highest one's 100% F.", "The structure's symmetry forbids piezoelectricity.", "For comparison, the crystal was relaxed again and calculated wholly in PBEsol, with a U of 3.5 eV on Fe. Its volume there is 8.4% larger. Its gap on the k-mesh is then 2.43 eV. That gives a mean electronic permittivity of 3.03 and a static one of 12.0, with the lowest vibration at 81 cm⁻¹. That relaxation, and any run in PBEsol with phonons or Berry phases, count in this record's times, but not in its values."]}, "run_times": {"this_property": ["r²SCAN+U finite-difference Γ-point phonons with their ground state (16 atoms, 48 k-points, spin-polarised): 3.7 min on 16 vCPUs (Intel Xeon).", "r²SCAN+U single point with Berry-phase polarisation, 25 runs (16 atoms, 60 k-points, spin-polarised): 11 to 36 s each on 16 vCPUs, summing to 8.2 min.", "HSE06 single point (16 atoms, 12 k-points, spin-polarised): 25 s on 16 vCPUs (Intel Xeon).", "HSE06 DFPT permittivity and Born charges with their ground state (16 atoms, 12 k-points, further k-points of its own for the field's response, spin-polarised): 4.7 min on 16 vCPUs (Intel Xeon).", "PBEsol+U single point (16 atoms, 48 k-points, spin-polarised): 13 s on 4 vCPUs (AMD EPYC).", "PBEsol+U single point (16 atoms, 168 k-points, spin-polarised): 15 s on 16 vCPUs (AMD EPYC).", "PBEsol+U relaxation (16 atoms, 48 k-points, spin-polarised, 7 steps): 12 s on 16 vCPUs (AMD EPYC).", "PBEsol+U single point with band energies, 2 runs (16 atoms, 168 k-points, spin-polarised): 21 s (bands at 44 k-points) and 31 s (bands at 145 k-points) on 16 vCPUs (AMD EPYC).", "PBEsol+U DFPT Γ-point phonons, permittivity and Born charges with their ground state (16 atoms, 75 k-points, further k-points of its own for the field's response, spin-polarised): 4.3 min on 16 vCPUs (Intel Xeon).", "Together these used 6.0 vCPU-hours."]}}